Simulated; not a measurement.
{"material": "amorphous SiO₂/largely crystalline HfO₂ with an oxide layer of 75% Gd and 25% Lu", "family": "dipole layers between amorphous silica and largely crystalline hafnia", "design": {"dopant": "Gd", "codopant": "Lu", "share": 25}, "added_cations_1e14_per_cm2": {"Gd": 5.44, "Lu": 1.81}, "method": "Learned potentials made this structure. NEP89 quenched the two films, and PET-MAD relaxed them, and then, with every mass set to 25 u, melted the middle of the stack at 5000 K, held it at 3200 K for 4.5 ps, cooled it to 1400 K in 9 ps and then to 100 K, and relaxed it. r²SCAN in VASP at 420 eV (PAW, Γ point, dipole correction) then relaxed it for up to 12 steps, towards 0.12 eV/Å. Atoms tagged 0 stayed where the potentials put them, and those tagged 2 moved as one body. A threshold shift is the vacuum step of a blank, which is the same stack with a layer of HfO₂, less this stack's. The learned potential is poor for open 4f shells, so it melted Y in place of Gd, and only the DFT relaxation tells the two apart. There Gd is trivalent, with its 4f electrons held in the core, so their levels are left out of the gap. Our DFT code has no PAW file of Eu, Gd or Yb with 4f in the core, so VASP calculated these cells. The undoped ones are our DFT code's.", "check_against_measurements": "This method missed its check: for six elements, differences between mean shifts were 0.32 V off, where 0.25 was allowed and predicting no change gives 0.44. That supports a large change's direction, and not its size. The other quantities are unchecked. Measured with Gd alone, in other stacks: about −0.35 V from a cap of unknown dose, though +0.11 V without the gate's silicon overlayer (Caraveo-Frescas et al., Applied Physics Letters, 2012). No measured shift was compared for Lu.", "limits": "There is no silicon channel, gate metal or fixed charge, and the layer was put at the interface by hand. The potentials have no explicit long-range electrostatics. PET-MAD's energies favour large dipoles more than r²SCAN's do, so it probably exaggerates differences between layers. The slab's free faces can set its gap. The melt's height is fixed by an assumed volume for each oxide, which the added thickness mostly repeats.", "note": "This is one small glass. Its step scatters from glass to glass by 0.6 to 1.2 V, depending on the layer, so only the mean of many is a prediction. A state's shares are of its weight inside VASP's PAW spheres, and another division would give other shares.", "zero_of_the_shifts": "The blank only adds HfO₂ to HfO₂, which should shift nothing, yet its vacuum step lies 0.26 ± 0.05 V from that of the stack with no layer, for an unknown cause. So the zero of these shifts is unsure by about that much, and those from the blank were mostly more negative than the measured ones.", "threshold_shift_of_all_cells_V": {"mean": -0.464, "standard_error": 0.085, "cells": 128, "mean_from_the_stack_with_no_layer": -0.2}, "r2SCAN": {"vacuum_step_hafnia_less_silica_eV": -2.15, "slab_gap_eV": 3.994, "highest_filled_state_shares": {"Si": 0.0, "O": 0.91, "Hf": 0.06, "Gd": 0.01, "Lu": 0.01}, "lowest_empty_state_shares": {"Si": 0.0, "O": 0.13, "Hf": 0.87, "Gd": 0.0, "Lu": 0.0}, "threshold_shift_V": 0.549, "largest_force_left_eV_per_angstrom": 0.911, "dopants": {"Gd": {"effective_coordination_number": 5.04, "oxygen_bond_angstrom": 2.269, "share_of_its_oxygens_on_Si": 0.45, "share_of_its_oxygens_on_Hf": 0.55}, "Lu": {"effective_coordination_number": 5.68, "oxygen_bond_angstrom": 2.173, "share_of_its_oxygens_on_Si": 0.0, "share_of_its_oxygens_on_Hf": 0.92}}, "Si_O_Si_bridges": 43, "oxygens_on_one_Si": 10, "O_O_bonds": 0}, "structure_from_the_learned_potentials": {"cell_angstrom": [10.5, 10.5, 29.0], "elements": "Si Si Si Si O Si O O O O O O O O Si O Si O O O O Si Si O Si O Si Si O Si O Si O O Si O O Si Si O Si O O O Si O Si O O O O O O O O Si O O O Si O O O O O O Si O O O Si O O O O Hf Hf Hf O O Hf O Hf O Hf O O Hf O O Hf Hf O O Hf Hf O O Hf Hf O O O O Hf O O Hf O Hf O O Hf O O O O O O O Hf O O O O Hf Hf O O O O O Hf Hf O O O O O O O O Hf Hf O Gd O Gd Gd O O O Gd O Gd Lu O Lu O O O O O Gd", "tags": "10110101010010101001100110010000001010010001110011011111001011010101111012222222211112211112212111111122111221212121221211121121221112221212222211111111111111111111", "positions_angstrom": [[7.849, 8.884, 13.68], [0.029, 0.477, 6.174], [5.127, 1.114, 11.069], [1.368, 1.121, 9.853], [0.359, 4.674, 5.535], [9.454, 2.618, 11.088], [9.82, 3.483, 7.557], [6.7, 0.81, 11.289], [0.684, 6.24, 7.745], [8.166, 9.234, 12.123], [0.181, 1.954, 5.523], [3.672, 9.9, 7.826], [0.203, 7.463, 9.991], [10.15, 7.222, 5.546], [4.505, 3.862, 9.464], [7.643, 7.976, 5.624], [10.361, 6.109, 9.132], [6.54, 6.491, 7.422], [8.519, 3.264, 5.254], [6.988, 7.502, 13.655], [1.29, 8.725, 12.151], [5.299, 6.483, 8.434], [2.772, 0.63, 7.225], [2.42, 0.9, 11.012], [8.073, 10.488, 11.132], [7.267, 3.893, 7.476], [9.726, 9.904, 8.695], [1.89, 4.856, 10.905], [4.418, 3.445, 7.925], [9.18, 8.419, 6.05], [9.658, 9.838, 5.375], [4.358, 3.107, 6.355], [4.987, 6.878, 5.343], [2.139, 1.494, 8.453], [8.432, 3.92, 13.843], [1.559, 10.446, 6.383], [2.217, 6.389, 11.38], [0.732, 6.16, 6.115], [6.57, 6.749, 5.834], [5.137, 7.97, 9.09], [3.713, 6.039, 6.006], [9.44, 8.628, 7.67], [3.912, 6.239, 7.61], [5.008, 2.579, 10.331], [4.035, 9.171, 9.258], [0.479, 4.936, 10.1], [8.556, 4.02, 8.431], [9.779, 0.637, 7.619], [0.969, 8.636, 16.465], [9.205, 4.729, 15.036], [2.232, 6.563, 5.613], [0.435, 2.365, 10.416], [5.41, 5.243, 9.512], [9.152, 1.098, 11.567], [8.511, 3.22, 9.877], [1.582, 7.853, 10.861], [7.074, 5.351, 5.183], [8.817, 5.601, 8.754], [7.502, 2.82, 14.712], [9.993, 3.36, 5.946], [9.306, 8.561, 14.394], [4.675, 10.324, 10.198], [3.708, 4.437, 5.658], [0.53, 10.216, 9.599], [3.584, 1.677, 6.266], [9.362, 3.396, 12.546], [7.146, 3.866, 5.852], [3.018, 4.25, 9.942], [2.706, 8.493, 9.875], [8.404, 9.985, 9.627], [6.482, 5.978, 13.873], [5.812, 2.971, 5.621], [3.027, 2.967, 17.893], [0.777, 6.64, 23.764], [7.781, 6.639, 23.757], [4.28, 0.021, 22.286], [6.029, 2.685, 23.387], [7.78, 0.023, 22.288], [6.03, 4.156, 21.994], [9.532, 6.684, 21.801], [9.529, 2.685, 23.393], [6.316, 5.606, 18.09], [2.423, 1.834, 16.121], [9.651, 0.14, 18.169], [0.514, 4.071, 18.154], [6.031, 6.683, 21.801], [9.53, 4.156, 22.003], [4.248, 9.825, 17.683], [1.878, 5.683, 18.035], [4.913, 5.859, 13.628], [0.763, 9.353, 18.396], [7.78, 5.27, 22.284], [7.776, 3.833, 23.814], [0.644, 5.44, 20.171], [0.78, 5.272, 22.289], [4.515, 4.271, 18.343], [4.247, 5.725, 19.942], [7.818, 8.046, 19.905], [5.74, 7.031, 16.657], [2.63, 1.681, 19.619], [9.604, 8.065, 18.073], [1.748, 6.795, 14.664], [2.526, 1.436, 21.804], [2.529, 9.409, 22.003], [9.673, 1.489, 19.638], [2.767, 8.32, 18.514], [2.353, 0.398, 17.909], [0.778, 0.023, 22.29], [6.032, 1.433, 21.804], [6.267, 6.764, 19.768], [2.526, 6.687, 21.806], [0.885, 0.253, 20.128], [4.28, 5.271, 22.285], [6.794, 5.704, 15.488], [4.281, 6.638, 23.759], [6.048, 0.22, 18.055], [9.529, 9.407, 21.998], [4.28, 3.83, 23.812], [4.248, 0.267, 19.938], [6.03, 9.405, 21.997], [5.902, 1.534, 19.587], [7.765, 0.669, 20.078], [7.841, 5.506, 20.215], [0.779, 1.39, 23.764], [9.132, 2.989, 18.434], [9.472, 6.736, 19.643], [2.53, 2.685, 23.39], [1.674, 0.646, 14.59], [7.778, 9.081, 23.814], [0.776, 9.083, 23.815], [9.49, 5.495, 17.809], [0.684, 7.989, 19.954], [2.262, 6.736, 19.725], [2.528, 7.935, 23.391], [4.28, 9.08, 23.813], [0.78, 3.833, 23.817], [4.281, 0.743, 16.125], [7.78, 1.39, 23.763], [5.527, 8.145, 18.474], [4.279, 1.388, 23.758], [2.53, 4.157, 22.0], [9.529, 1.436, 21.807], [6.03, 7.933, 23.387], [9.529, 7.934, 23.387], [6.092, 3.003, 18.096], [5.807, 1.261, 14.54], [7.472, 8.068, 16.597], [0.974, 9.004, 14.212], [2.965, 5.159, 13.931], [7.008, 10.077, 14.356], [4.154, 5.579, 16.695], [0.898, 2.756, 19.656], [7.841, 4.029, 16.928], [4.278, 8.401, 16.209], [2.394, 1.859, 12.869], [7.798, 9.412, 18.267], [4.586, 1.293, 12.623], [2.548, 7.123, 16.566], [3.19, 3.032, 14.696], [1.972, 4.012, 12.296], [4.328, 2.872, 19.995], [0.817, 3.003, 16.56], [7.375, 4.908, 13.059], [9.327, 7.056, 16.081]]}, "structure_after_r2SCAN": {"cell_angstrom": [10.5, 10.5, 29.0], "elements": "Si Si Si Si O Si O O O O O O O O Si O Si O O O O Si Si O Si O Si Si O Si O Si O O Si O O Si Si O Si O O O Si O Si O O O O O O O O Si O O O Si O O O O O O Si O O O Si O O O O Hf Hf Hf O O Hf O Hf O Hf O O Hf O O Hf Hf O O Hf Hf O O Hf Hf O O O O Hf O O Hf O Hf O O Hf O O O O O O O Hf O O O O Hf Hf O O O O O Hf Hf O O O O O O O O Hf Hf O Gd O Gd Gd O O O Gd O Gd Lu O Lu O O O O O Gd", "tags": "10110101010010101001100110010000001010010001110011011111001011010101111012222222211112211112212111111122111221212121221211121121221112221212222211111111111111111111", "positions_angstrom": [[7.637, 8.887, 13.613], [0.029, 0.477, 6.174], [5.106, 1.138, 11.006], [1.405, 1.063, 9.841], [0.359, 4.674, 5.535], [9.468, 2.565, 11.059], [9.82, 3.483, 7.557], [6.7, 0.956, 11.174], [0.684, 6.24, 7.745], [7.841, 9.246, 12.036], [0.181, 1.954, 5.523], [3.672, 9.9, 7.826], [0.165, 7.485, 9.96], [10.15, 7.222, 5.546], [4.473, 3.892, 9.449], [7.643, 7.976, 5.624], [10.345, 6.119, 9.116], [6.54, 6.491, 7.422], [8.519, 3.264, 5.254], [6.733, 7.517, 13.615], [1.306, 8.779, 12.041], [5.299, 6.483, 8.434], [2.772, 0.63, 7.225], [2.495, 0.772, 10.943], [7.987, 10.514, 11.073], [7.267, 3.893, 7.476], [9.726, 9.904, 8.695], [1.87, 4.917, 10.862], [4.418, 3.445, 7.925], [9.18, 8.419, 6.05], [9.658, 9.838, 5.375], [4.358, 3.107, 6.355], [4.987, 6.878, 5.343], [2.139, 1.494, 8.453], [8.34, 4.006, 13.623], [1.559, 10.446, 6.383], [2.217, 6.446, 11.277], [0.732, 6.16, 6.115], [6.57, 6.749, 5.834], [5.15, 7.967, 9.088], [3.713, 6.039, 6.006], [9.44, 8.628, 7.67], [3.912, 6.239, 7.61], [4.936, 2.604, 10.309], [4.056, 9.169, 9.241], [0.452, 4.938, 10.078], [8.556, 4.02, 8.431], [9.779, 0.637, 7.619], [1.031, 8.868, 16.188], [9.072, 4.912, 14.774], [2.232, 6.563, 5.613], [0.507, 2.294, 10.517], [5.395, 5.252, 9.516], [9.134, 1.047, 11.558], [8.554, 3.158, 9.836], [1.576, 7.885, 10.769], [7.074, 5.351, 5.183], [8.817, 5.601, 8.754], [7.457, 2.921, 14.525], [9.993, 3.36, 5.946], [9.166, 8.594, 14.161], [4.727, 10.297, 10.186], [3.708, 4.437, 5.658], [0.53, 10.194, 9.59], [3.584, 1.677, 6.266], [9.346, 3.412, 12.451], [7.146, 3.866, 5.852], [2.975, 4.26, 9.907], [2.687, 8.497, 9.768], [8.39, 9.993, 9.598], [6.285, 5.936, 13.56], [5.812, 2.971, 5.621], [2.774, 3.175, 17.65], [0.69, 6.679, 23.374], [7.694, 6.679, 23.367], [4.194, 0.06, 21.897], [5.943, 2.725, 22.997], [7.693, 0.062, 21.898], [5.943, 4.195, 21.605], [9.445, 6.724, 21.412], [9.442, 2.724, 23.004], [6.154, 5.624, 17.735], [2.291, 1.933, 15.912], [9.568, 0.168, 17.826], [0.454, 4.132, 17.888], [5.944, 6.723, 21.412], [9.444, 4.196, 21.613], [4.18, 9.865, 17.377], [1.648, 5.894, 17.618], [4.747, 5.822, 13.167], [0.704, 9.438, 18.125], [7.694, 5.31, 21.894], [7.689, 3.872, 23.425], [0.59, 5.467, 19.81], [0.693, 5.312, 21.9], [4.419, 4.326, 17.982], [4.146, 5.755, 19.566], [7.753, 8.07, 19.454], [5.692, 7.065, 16.26], [2.542, 1.775, 19.3], [9.641, 8.109, 17.714], [1.5, 6.887, 14.585], [2.44, 1.476, 21.415], [2.442, 9.448, 21.613], [9.566, 1.522, 19.279], [2.732, 8.421, 18.235], [2.256, 0.525, 17.647], [0.691, 0.062, 21.9], [5.945, 1.472, 21.414], [6.195, 6.82, 19.383], [2.439, 6.726, 21.416], [0.783, 0.296, 19.792], [4.193, 5.311, 21.896], [6.437, 5.512, 15.149], [4.195, 6.677, 23.37], [6.02, 0.224, 17.675], [9.442, 9.447, 21.608], [4.194, 3.87, 23.423], [4.189, 0.322, 19.566], [5.944, 9.444, 21.608], [5.846, 1.545, 19.179], [7.677, 0.713, 19.724], [7.75, 5.554, 19.831], [0.692, 1.43, 23.375], [9.061, 3.031, 18.125], [9.409, 6.79, 19.268], [2.443, 2.724, 23.0], [1.465, 0.89, 14.369], [7.692, 9.121, 23.425], [0.69, 9.122, 23.426], [9.413, 5.524, 17.542], [0.619, 8.031, 19.646], [2.174, 6.8, 19.366], [2.442, 7.975, 23.001], [4.194, 9.119, 23.424], [0.693, 3.872, 23.427], [4.112, 0.812, 15.924], [7.693, 1.429, 23.374], [5.463, 8.184, 18.088], [4.192, 1.428, 23.369], [2.443, 4.197, 21.611], [9.442, 1.475, 21.418], [5.943, 7.973, 22.997], [9.442, 7.973, 22.998], [5.942, 2.999, 17.66], [5.724, 1.356, 14.455], [7.512, 7.832, 16.301], [0.782, 9.301, 14.008], [2.883, 5.193, 13.947], [6.891, 10.085, 14.394], [3.968, 5.67, 16.319], [0.786, 2.777, 19.357], [7.73, 4.133, 16.647], [4.254, 8.488, 15.856], [2.38, 1.968, 12.678], [7.766, 9.367, 17.78], [4.576, 1.336, 12.553], [2.52, 7.327, 16.295], [3.23, 3.056, 14.579], [1.914, 4.11, 12.267], [4.283, 2.911, 19.595], [0.684, 3.16, 16.222], [7.313, 4.971, 12.758], [9.623, 6.969, 15.7]]}, "run_times": ["melt and quench of 2 cells with the learned potential PET-MAD, 64 runs (164 atoms): 1,991 to 5,593 s each on 4 vCPUs (AMD EPYC, Intel Xeon).", "r²SCAN relaxation in VASP, 128 runs (164 atoms): 2,190 to 6,919 s each on 16 vCPUs (AMD EPYC, Intel Xeon).", "a step, with no result as it stopped with an error, 8 runs: 3,705 to 4,633 s each on 16 vCPUs (AMD EPYC, Intel Xeon)."]}